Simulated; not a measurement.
{"formula": "MgBe2S3", "space_group": "Cc", "property": "Seebeck coefficient against doping and temperature", "of": {"carriers": "electrons"}, "method": {"name": "Boltzmann equation at a constant relaxation time, on r²SCAN's bands with spin–orbit coupling", "program": "The DFT code and BoltzTraP2 26.3.1", "known_error": "In our only tests with gaps over 1 eV in r²SCAN, on three oxides and TiCoSb, whose gaps reach 2.2 eV, it fell short of all 14 measured coefficients, typically by a third."}, "notes": ["BoltzTraP2 interpolated the bands from 406 k-points that symmetry leaves distinct, and misses further points near the edges by about 2 meV.", "Each mass is that of one parabolic band with as many electrons and the same conductivity or Seebeck coefficient.", "The values without an axis are for grains of all orientations side by side. In so low a symmetry the axes are the conductivity's principal ones, which are found anew at each doping and temperature.", "While one sign of carrier conducts, the coefficient depends on how the relaxation time changes with energy, and not on its length. The second set of values has scattering in proportion to the density of states, which in doped crystals missed measurements by more, nearly always falling short, and sometimes had the wrong sign.", "Doping only moves the Fermi level in the static crystal's bands, which is crude at 10²¹ per cm³. Phonon drag and polarons are left out, and whether the crystal can be so doped or so heated isn't calculated.", "The remaining notes are on the crystal's structure and ground state.", "The gap in r²SCAN is typically 20 to 30% too narrow, by our tests."], "caution": "Some of these results are doubtful; see the notes after them.", "values": {"net_doping_per_cm3": [1e+18, 1e+19, 1e+20, 1e+21], "seebeck_coefficient_microvolt_per_K": {"300 K": [-380, -191, -62, null], "600 K": [-479, -285, -132, null], "900 K": [-555, -360, -191, null]}, "seebeck_coefficient_with_scattering_by_density_of_states_microvolt_per_K": {"300 K": [-331, -150, -27, null], "600 K": [-418, -225, -58, null], "900 K": [-470, -274, -98, null]}, "seebeck_coefficient_by_axis_microvolt_per_K": {"best conducting": {"300 K": [-380, -191, -60, null], "600 K": [-476, -282, -125, null], "900 K": [-548, -352, -183, null]}, "second": {"300 K": [-379, -191, -61, null], "600 K": [-477, -283, -128, null], "900 K": [-550, -355, -186, null]}, "third": {"300 K": [-381, -193, -65, null], "600 K": [-486, -293, -146, null], "900 K": [-571, -377, -210, null]}}, "conductivity_over_relaxation_time_1e18_per_ohm_m_s": {"300 K": [0.069, 0.68, 6.5, null], "600 K": [0.067, 0.67, 6.4, null], "900 K": [0.064, 0.64, 6.2, null]}, "conductivity_over_relaxation_time_by_axis_1e18_per_ohm_m_s": {"best conducting": {"300 K": [0.081, 0.8, 7.6, null], "600 K": [0.078, 0.78, 7.3, null], "900 K": [0.074, 0.73, 6.9, null]}, "second": {"300 K": [0.076, 0.75, 7.1, null], "600 K": [0.073, 0.73, 6.9, null], "900 K": [0.069, 0.69, 6.6, null]}, "third": {"300 K": [0.05, 0.49, 4.8, null], "600 K": [0.049, 0.49, 5.0, null], "900 K": [0.05, 0.51, 5.2, null]}}, "fermi_level_above_the_conduction_band_bottom_eV": {"300 K": [-0.05, 0.02, 0.18, null], "600 K": [-0.15, -0.03, 0.16, null], "900 K": [-0.29, -0.1, 0.12, null]}, "conductivity_mass_in_electron_masses": {"300 K": [0.41, 0.41, 0.43, null], "600 K": [0.42, 0.42, 0.44, null], "900 K": [0.44, 0.44, 0.45, null]}, "seebeck_mass_in_electron_masses": {"300 K": [0.41, 0.41, 0.45, null], "600 K": [0.45, 0.45, 0.55, null], "900 K": [0.54, 0.55, 0.64, null]}, "highest_power_factor_over_relaxation_time_1e10_W_per_m_K2_s": {"300 K": 5.9, "600 K": 20, "900 K": 37}, "doping_at_that_power_factor_per_cm3": {"300 K": 5e+20, "600 K": 5e+20, "900 K": 6e+20}, "seebeck_coefficient_at_that_power_factor_microvolt_per_K": {"300 K": -45, "600 K": -79, "900 K": -106}, "with_a_coefficient_of_at_least_100_microvolt_per_K": {"highest_power_factor_over_relaxation_time_1e10_W_per_m_K2_s": {"300 K": 2.7, "600 K": 17}, "doping_at_that_power_factor_per_cm3": {"300 K": 2e+19, "600 K": 3e+20}, "seebeck_coefficient_at_that_power_factor_microvolt_per_K": {"300 K": -129, "600 K": -101}}, "gap_of_these_bands_eV": 3.59}, "structure": {"cell": {"a": 6.264, "b": 10.977, "c": 6.203, "beta": 108.31}, "sites": [["Mg", "4a", 0, 0.0883, 0], ["Be", "4a", 0.0028, 0.4168, 0.994], ["Be", "4a", 0.4956, 0.243, 0.9931], ["S", "4a", 0.3538, 0.3978, 0.0944], ["S", "4a", 0.3583, 0.2302, 0.627], ["S", "4a", 0.4072, 0.0803, 0.1303]], "relaxed_in": "r²SCAN", "starting_structure": "a calculated one from the Alexandria database"}, "ground_state": {"method": "r²SCAN", "program": "dft", "energy_above_hull_meV_per_atom": 66, "magnetic_order": "none"}, "notes_on_the_results": {"notes": ["The bands have a gap of 3.59 eV, against a gap of 3.61 eV without spin–orbit coupling.", "Within 0.3 eV of their bottom, the conduction bands have minima at the zone-boundary point k = (0, 1, 0) (one valley) and at the zone-boundary point k = (0.5, 0.5, −0.5) (2 valleys, 0.25 eV higher). Here k is in the reciprocal axes of the conventional cell. Valleys with a barrier of under 15 meV between them count as one.", "A null Seebeck coefficient at one doping is where the Fermi level would lie over 0.5 eV beyond the gap, which wasn't calculated.", "The highest power factor is sought among the dopings of 10¹⁷ to 10²¹ per cm³ that give the coefficient the carriers' own sign, and leave the Fermi level within 0.5 eV of the gap. At 300 and 600 K its coefficient is under 100 μV/K in size, so the carriers' own conduction of heat would leave a poor thermoelectric."]}, "run_times": {"this_property": ["r²SCAN+SOC single point with band energies, 3 runs (12 atoms, 60 k-points): from 18 s (bands at 64 k-points) to 41 s (bands at 211 k-points) on 16 vCPUs (AMD EPYC), summing to 98 s.", "BoltzTraP2, band interpolation and Boltzmann transport (12 atoms, 16 bands, 406 irreducible k-points): 9 s on 4 vCPUs (AMD EPYC).", "BoltzTraP2, band interpolation and search for valleys (12 atoms, 16 bands, 406 irreducible k-points): 4 s on 4 vCPUs (AMD EPYC).", "Together these used 27 vCPU-minutes."]}}